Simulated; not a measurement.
{"formula": "Mg(IO3)2", "space_group": "P2_1", "property": "lattice thermal conductivity", "of": {"temperature_K": 300}, "method": {"name": "the phonons' Boltzmann equation with three-phonon, four-phonon and isotope scattering, and wave-like tunnelling between branches, on forces from r²SCAN", "program": "The DFT code, phono3py 4.13 and FourPhonon 1.3, with our own scripts for the force constants", "known_error": "In our test of r²SCAN near 300 K on 44 crystals that are bonded in three dimensions, it lay typically 13% above single crystals' measured values and 50% above polycrystals', and one in ten was off by a factor of 2."}, "notes": ["The crystal is taken as perfectly ordered, and any mixing of its elements on one kind of site, as in a solid solution, would usually lower the conductivity, and greatly if their masses differ widely.", "The conductivity is a mean over directions, for the perfect lattice as it is at 0 K, whether or not that survives to this temperature.", "The force constants were fitted to the forces in 142 randomly displaced supercells, with Born charges found by perturbation theory with r²SCAN.", "The strongest bonds set the cubic forces' share, which says little of a loosely held atom.", "The carriers' medians are weighted by the heat that each mode carries, and that of the free path needn't be the product of the other two. These medians follow whichever modes still carry the heat, so more scattering can raise them.", "Branches are counted from the lowest at each wavevector.", "The phonons' mesh has 405 wavevectors, and a listed mode's share of the heat is that of all its equivalent wavevectors together. The modes nearest Γ also stand for the longer waves that the mesh misses, so their shares, and those of the lowest frequencies, depend on the mesh.", "Tunnelling between branches is in the conductivity, and is left out of the shares of the heat and of the medians.", "An element's sites are numbered in the order in which the structure lists them.", "Wavevectors q are in the reciprocal axes of the conventional cell.", "The values leave out spin–orbit coupling.", "The remaining notes are on the crystal's structure and ground state.", "The gap in r²SCAN is typically 20 to 30% too narrow, by our tests."], "caution": "The crystal's structure or ground state is in some doubt; see the notes after the results.", "structure": {"cell": {"a": 5.506, "b": 5.161, "c": 9.457, "beta": 90.33}, "sites": [["Mg", "2a", 0.2325, 0, 0.2455], ["I", "2a", 0.2622, 0.5734, 0.5669], ["I", "2a", 0.2697, 0.0924, 0.8994], ["O", "2a", 0.0127, 0.2331, 0.3731], ["O", "2a", 0.089, 0.2875, 0.7786], ["O", "2a", 0.1567, 0.2143, 0.0662], ["O", "2a", 0.3322, 0.7843, 0.4195], ["O", "2a", 0.4494, 0.7764, 0.1073], ["O", "2a", 0.4712, 0.7216, 0.6925]], "relaxed_in": "r²SCAN", "starting_structure": "a calculated one from the Materials Project"}, "values": {"conductivity_W_per_m_K": 2.5, "conductivity_by_axis_W_per_m_K": {"a": 2.9, "b": 1.6, "c": 2.8}, "isotopically_pure_conductivity_W_per_m_K": 2.5, "conductivity_in_100_nm_grains_W_per_m_K": 1.9, "conductivity_by_axis_within_one_100_nm_grain_W_per_m_K": {"a": 2.2, "b": 1.2, "c": 2.1}, "frequency_below_which_heat_is_carried_in_100_nm_grains_cm-1": {"50%": 52, "90%": 134}, "percent_of_heat_by_the_lowest_three_branches_in_100_nm_grains": 64, "lattice_thermal_diffusivity_mm2_per_s": 1.2, "isochoric_heat_capacity_MJ_per_m3_K": 2.12, "heat_carriers": {"median_free_path_nm": 24, "median_speed_km_per_s": 2.3, "median_lifetime_ps": 9.6, "percent_of_heat_capacity_that_carries_half_the_heat": 0.8}, "frequency_below_which_heat_is_carried_cm-1": {"50%": 43, "90%": 112}, "percent_of_heat_by_frequency_cm-1": {"0 to 20": 11, "20 to 40": 31, "40 to 60": 26, "60 to 80": 14, "80 to 100": 6, "100 to 120": 3, "120 to 140": 2, "140 to 160": 1, "160 to 180": 1, "over 180": 5}, "percent_of_heat_by_branch": {"1": 25, "2": 23, "3": 25, "4": 6, "5": 5, "6": 2, "7 to 54": 14}, "modes_that_carry_the_most_heat": [{"branch": 3, "at": "q = (0, 1/9, 0)", "equivalent_wavevectors": 2, "frequency_cm-1": 22, "speed_km_per_s": 3.0, "lifetime_ps": 55, "percent_of_heat": 3.4}, {"branch": 3, "at": "q = (0, 0, 1/5)", "equivalent_wavevectors": 2, "frequency_cm-1": 33, "speed_km_per_s": 4.5, "lifetime_ps": 23, "percent_of_heat": 3.1}, {"branch": 3, "at": "q = (1/9, 0, 0)", "equivalent_wavevectors": 2, "frequency_cm-1": 31, "speed_km_per_s": 4.3, "lifetime_ps": 26, "percent_of_heat": 3.1}, {"branch": 3, "at": "q = (0, 1/9, 1/5)", "equivalent_wavevectors": 4, "frequency_cm-1": 46, "speed_km_per_s": 4.2, "lifetime_ps": 14, "percent_of_heat": 2.8}, {"branch": 3, "at": "q = (1/9, 1/9, 0)", "equivalent_wavevectors": 4, "frequency_cm-1": 40, "speed_km_per_s": 4.0, "lifetime_ps": 14, "percent_of_heat": 2.6}, {"branch": 1, "at": "q = (0, 1/9, 1/5)", "equivalent_wavevectors": 4, "frequency_cm-1": 17, "speed_km_per_s": 2.3, "lifetime_ps": 38, "percent_of_heat": 2.3}, {"branch": 1, "at": "q = (1/9, 1/9, 0)", "equivalent_wavevectors": 4, "frequency_cm-1": 19, "speed_km_per_s": 2.0, "lifetime_ps": 45, "percent_of_heat": 2.0}, {"branch": 2, "at": "q = (1/9, 0, 0)", "equivalent_wavevectors": 2, "frequency_cm-1": 19, "speed_km_per_s": 2.8, "lifetime_ps": 39, "percent_of_heat": 1.9}], "heat_capacity_weighted_anharmonic_linewidth_percent_of_frequency": 2.4, "cubic_forces_at_classical_thermal_displacements_percent_of_harmonic": 16, "four_phonon_percent_of_heat_carrying_phonons_scattering": 8, "tunnelling_percent_of_conductivity": 11}, "ground_state": {"method": "r²SCAN", "program": "dft", "energy_above_hull_meV_per_atom": 0, "magnetic_order": "none"}, "notes_on_the_results": {"notes": ["The conductivity would be 8% higher without four-phonon scattering, and unchanged in the relaxation-time approximation.", "Our own correction for the longest sound waves, which phono3py's mesh samples poorly, gives 14% of the conductivity.", "The grains' walls are taken to scatter every phonon. The conductivity in grains includes 0.26 W/(m K) of tunnelling, which was calculated again with the walls' scattering added to the modes' widths. The values by axis within one grain include tunnelling.", "Tunnelling isn't calculated again for the mean values without four-phonon scattering and with one isotope of each element, but is held at 0.26 W/(m K).", "By the fitted force constants, the lowest optical mode at Γ is 60 cm⁻¹, with 65% of its kinetic energy on I (36% on I1 and 29% on I2) and 34% on O (14% on O4); and the lowest mode of the waves that double the cell, at q = (0, 0, 1/2), is 40 cm⁻¹, with 72% of its kinetic energy on I (49% on I1 and 23% on I2) and 25% on O (10% on O4). Under 40 cm⁻¹ the fit can be off by tens of cm⁻¹, and can hide a weak instability. A mode can be low because its atoms are heavy, so these shares needn't show which atom is held most loosely.", "A separate calculation of its harmonic spectrum, by frozen waves, found no imaginary mode at its own wavevectors.", "The remaining notes are on the crystal's structure and ground state.", "Only estimates put some other structures of this formula higher, so one may still be lower. They rest on stored DFT results in the DFT code's r²SCAN+rVV10, shifted by a fit to the scale of the DFT code's r²SCAN. Only the shift depends on structures that a learned potential relaxed."]}, "run_times": {"this_property": ["Drawing of randomly displaced supercells: 3 s on 4 vCPUs (AMD EPYC).", "r²SCAN single point, 110 runs: from 8 s (72 atoms, 4 k-points) to 20 s (90 atoms, 2×2×2 k-mesh) on 16 vCPUs, summing to 23 min.", "r²SCAN single point, 36 runs (54 atoms): from 15 s (4 k-points) to 30 s (6 k-points) on 4 vCPUs (AMD EPYC), summing to 14 min.", "r²SCAN DFPT permittivity and Born charges with their ground state (18 atoms, 36 k-points, further k-points of its own for the field's response): 17 s on 16 vCPUs (AMD EPYC).", "phono3py and FourPhonon, phonon Boltzmann transport with three-phonon scattering and randomly sampled four-phonon processes, after a fit of force constants to given forces (18 atoms, 405 three-phonon q-points): 9.4 min on 16 vCPUs (AMD EPYC).", "Together these used 9.6 vCPU-hours."]}}